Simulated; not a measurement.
{"reaction": "Cr(CO)5(PH3) → Cr(CO)4(PH3) + CO", "what": "Loss of CO from pentacarbonyl(phosphine)chromium as a neutral molecule, in the gas", "ligands": {"CO": "carbonyl", "PH3": "phosphine"}, "about": "Each species is calculated as one uncharged molecule in vacuum, in its lowest form found, whatever its form in a real solid, liquid or vapour. Molecules are chosen to fill series, and some have never been made.", "series": ["Loss of CO from M(CO)5(PH3) as a neutral molecule, in the gas", "Loss of CO from Cr(CO)5Z (Z neutral) as a neutral molecule, in the gas"], "method": {"program": "The DFT code, in Gaussian basis sets, with all electrons and scalar relativity (X2C).", "structures": "Shapes, conformers and spins were searched with the learned potential OrbMol-v2. The lowest few of each spin were then relaxed in PBE0-D3(BJ), which also gave the harmonic vibrations. That used x2c-TZVPPall on C and H, and the energies' basis on other atoms.", "energies": "Single points on those structures, each with a search for lower electronic states, in x2c-TZVPPall (quadruple zeta from K on) with added diffuse functions, and with no counterpoise correction. Open shells are unrestricted, and so is a singlet where that lowers it. Each species has the spin that is lowest in ωB97M-V, which is the main method. ωB97M(2) is a double hybrid. Its second-order term can fail badly for a partly filled d shell, above all in the first row.", "CCSD(T)": "On restricted Hartree–Fock orbitals, in x2c-TZVPPall, plus MP2's change on going to x2c-QZVPPall with added diffuse functions. Hf to Hg instead have cc-pwCVTZ-PP and cc-pwCVQZ-PP, with core potentials. The valence is correlated, with any shells just under it, and the rest is frozen. It isn't extrapolated to a complete basis.", "thermal_terms": "An ideal gas at 1 bar, of rigid rotors with PBE0-D3(BJ)'s unscaled harmonic vibrations. The entropy of modes under about 100 cm⁻¹ is damped by Grimme's formula. Only one conformer counts, so entropies and free energies of floppy molecules are rough. All the methods share these terms, and the spin–orbit shift.", "charges_and_bond_orders": "Intrinsic charges and spin populations come from the DFT code's own form of intrinsic atomic orbitals, and bond orders are Wiberg–Mayer indices in similar orbitals.", "spin_orbit_coupling": "Only degenerate radicals' first-order lowering is counted, from their PBE0 orbitals, or for a free atom from the DFT code's built-in PBE atom."}, "check_against_measurements": "On 25 measured binding enthalpies of neutral ligands (mostly CO on transition metals, and amines and ethers on group 13), ωB97M-V is off by a mean of 13 kJ/mol (12%), and misses the marks that were set beforehand. Its changes between like molecules are 52% off, and 23 of the 27 clear ones have the right sign. The other methods' mean errors are PBE0-D3(BJ) 14% (a miss), r²SCAN-D4 17% (a miss), ωB97M(2) 27% (a miss), CCSD(T) 9.9% on 18. CCSD(T)'s leaves out 2 cases with a free Cu atom or opposed spins, withheld by a rule made after this check showed that such values can be far off.", "check_of_the_search": "Of 139 random reactions that were searched again, with 2.5 times the effort and other random starts, 0 of 263 species and 2 of 32 saddles came out over 4 kJ/mol lower. The largest fall in a barrier was 41 kJ/mol (13%). The reaction enthalpies moved by a mean of 0.1 kJ/mol (0.04%). That leaves out 1 whose repeat hadn't ended.", "doubts": ["Some of these results are doubtful; see the notes after them."], "products_less_reactants": {"enthalpy_at_298_K_kJ_per_mol": {"ωB97M-V": 163.1, "PBE0-D3(BJ)": 187.1, "r²SCAN-D4": 190.7, "ωB97M(2)": 189.7, "CCSD(T)": 177.9}, "agreement": "The 5 values agree on its sign. They span 28 kJ/mol, or 17% of ωB97M-V's.", "its_parts_kJ_per_mol": {"ωB97M-V electronic energy": 171.2, "spin–orbit shift": 0.0, "PBE0-D3(BJ) zero-point energy": -11.0, "heating to 298 K": 2.8}, "PBE0-D3(BJ)_entropy_at_298_K_J_per_mol_K": 162, "ωB97M-V_Gibbs_energy_at_1_bar_kJ_per_mol": {"298 K": 115, "500 K": 81, "700 K": 47}, "D3(BJ)_dispersion's_part_of_PBE0's_value_kJ_per_mol": 12.4}, "the_broken_bond_in_PBE0-D3(BJ)": {"ligand": "CO", "distances_Å": {"Cr–C": 1.881}, "bond_order": 0.8, "relaxed_force_constant_N_per_m": 250, "ligand's_intrinsic_charge_e": -0.1, "ligand's_Bader_charge_e": -0.24, "electronic_energy_to_part_the_unrelaxed_fragments_kJ_per_mol": 203, "their_relaxation_afterwards_kJ_per_mol": {"the rest": -6, "the ligand": -2}}, "ceilings_on_the_rate": {"method": "A rough ceiling, as no path was searched: the equilibrium constant, times the rate at which the two products would rejoin if every collision of hard spheres 5 Å across did so, and at most kT/h. A barrier to rejoining, a change of spin or the need to line up makes the real rate lower, perhaps by powers of ten. It's the forward rate alone, in the high-pressure limit, so a small molecule at a reactor's pressure can be far slower, and a surface far faster. The rates aren't checked against measurements, and an error of 10 kJ/mol changes one 8-fold at 300 °C. The methods share their entropies, whose error can be tenfold too, and isn't in the spread.", "200 °C": {"log10_of_the_rate_per_s": {"ωB97M-V": 0.5, "PBE0-D3(BJ)": -2.2, "r²SCAN-D4": -2.6, "ωB97M(2)": -2.5, "CCSD(T)": -1.2}, "spread_across_methods_in_powers_of_ten": 3.1, "in_ωB97M-V": {"set_by": "the products' parting", "ΔH_kJ_per_mol": 162, "log10_of_the_prefactor_of_exp(−ΔH/RT)_per_s": 18.4}}, "300 °C": {"log10_of_the_rate_per_s": {"ωB97M-V": 3.6, "PBE0-D3(BJ)": 1.4, "r²SCAN-D4": 1.1, "ωB97M(2)": 1.2, "CCSD(T)": 2.3}, "spread_across_methods_in_powers_of_ten": 2.5, "in_ωB97M-V": {"set_by": "the products' parting", "ΔH_kJ_per_mol": 162, "log10_of_the_prefactor_of_exp(−ΔH/RT)_per_s": 18.4}}, "400 °C": {"log10_of_the_rate_per_s": {"ωB97M-V": 5.8, "PBE0-D3(BJ)": 4.0, "r²SCAN-D4": 3.7, "ωB97M(2)": 3.8, "CCSD(T)": 4.7}, "spread_across_methods_in_powers_of_ten": 2.1, "in_ωB97M-V": {"set_by": "the products' parting", "ΔH_kJ_per_mol": 161, "log10_of_the_prefactor_of_exp(−ΔH/RT)_per_s": 18.3}}}, "species": [{"species": "Cr(CO)5(PH3)", "name": "pentacarbonyl(phosphine)chromium", "formula": "C5H3CrO5P", "spin": "singlet", "spins_tried": ["singlet", "triplet", "quintet"], "starts_relaxed": {"by the learned potential": 26, "by DFT, until clearly higher": 3}, "in_PBE0-D3(BJ)": {"bonds_to_the_centre": [{"ligand": "CO", "count": 4, "distances_Å": {"Cr–C": 1.881}, "bond_order": 0.8, "relaxed_force_constant_N_per_m": 250, "ligand's_intrinsic_charge_e": -0.1}, {"ligand": "CO", "count": 1, "distances_Å": {"Cr–C": 1.856}, "bond_order": 0.88, "relaxed_force_constant_N_per_m": 277, "ligand's_intrinsic_charge_e": -0.08}, {"ligand": "PH3", "count": 1, "distances_Å": {"Cr–P": 2.313}, "bond_order": 0.47, "relaxed_force_constant_N_per_m": 141, "ligand's_intrinsic_charge_e": 0.24}], "angles_degrees": {"C–Cr–C": [90, 91, 179], "C–Cr–P": [89, 90, 179]}, "centre's_charge_e": {"intrinsic": 0.25, "Bader": 1.08}, "dipole_moment_D": 3.67, "highest_filled_level_eV": -6.87, "orbital_gap_eV": 5.49, "zero_point_energy_kJ_per_mol": 187.4, "entropy_at_298_K_J_per_mol_K": 492, "strongest_harmonic_infrared_bands_[cm⁻¹,km/mol]": [[713, 377], [726, 181], [2070, 3877], [2079, 872], [2175, 183]], "atoms_Å": "Cr 0.000 0.000 0.000; C -1.665 0.043 0.874; O -2.672 0.066 1.409; C -0.754 0.773 -1.509; O -1.216 1.249 -2.438; C -0.392 -1.715 -0.665; O -0.629 -2.754 -1.071; C 1.677 -0.055 -0.850; O 2.690 -0.086 -1.372; C 0.406 1.703 0.688; O 0.653 2.736 1.103; P 0.962 -0.965 1.868; H 1.595 -2.223 1.758; H 2.010 -0.299 2.540; H 0.180 -1.259 3.007"}}, {"species": "Cr(CO)4(PH3)", "name": "tetracarbonyl(phosphine)chromium", "formula": "C4H3CrO4P", "spin": "singlet", "spins_tried": ["singlet", "triplet", "quintet"], "starts_relaxed": {"by the learned potential": 40, "by DFT, until clearly higher": 6}, "in_PBE0-D3(BJ)": {"bonds_to_the_centre": [{"ligand": "CO", "count": 2, "distances_Å": {"Cr–C": 1.881}, "bond_order": 0.84, "relaxed_force_constant_N_per_m": 237, "ligand's_intrinsic_charge_e": -0.13}, {"ligand": "CO", "count": 1, "distances_Å": {"Cr–C": 1.81}, "bond_order": 1.11, "relaxed_force_constant_N_per_m": 315, "ligand's_intrinsic_charge_e": -0.14}, {"ligand": "CO", "count": 1, "distances_Å": {"Cr–C": 1.852}, "bond_order": 0.93, "relaxed_force_constant_N_per_m": 266, "ligand's_intrinsic_charge_e": -0.11}, {"ligand": "PH3", "count": 1, "distances_Å": {"Cr–P": 2.321}, "bond_order": 0.47, "relaxed_force_constant_N_per_m": 124, "ligand's_intrinsic_charge_e": 0.19}], "angles_degrees": {"C–Cr–C": [88, 89, 90, 177], "C–Cr–P": [90, 93, 177]}, "centre's_charge_e": {"intrinsic": 0.32, "Bader": 1.07}, "dipole_moment_D": 4.79, "highest_filled_level_eV": -6.5, "orbital_gap_eV": 3.66, "zero_point_energy_kJ_per_mol": 163.0, "entropy_at_298_K_J_per_mol_K": 456, "strongest_harmonic_infrared_bands_[cm⁻¹,km/mol]": [[1028, 180], [2027, 990], [2048, 2209], [2062, 789], [2144, 292]], "atoms_Å": "Cr 0.000 0.000 0.000; C 1.734 0.141 -0.714; O 2.754 0.232 -1.221; C -0.633 -0.145 -1.690; O -1.035 -0.240 -2.763; C -1.770 -0.136 0.620; O -2.870 -0.213 0.919; C -0.176 1.842 -0.082; O -0.299 2.976 -0.176; P 0.269 -2.295 0.228; H -0.848 -3.149 0.110; H 0.771 -2.838 1.436; H 1.132 -2.993 -0.643"}}, {"species": "CO", "name": "carbon monoxide", "formula": "CO", "smiles": "[C-]#[O+]", "spin": "singlet"}], "notes_on_the_results": {"doubts": ["The DFT code warned of Cr(CO)5(PH3) in CCSD(T) (failed full ci check), so that method's value is less sure."]}, "run_times": ["search over shapes, conformers and spins, with the learned potential OrbMol-v2, 3 runs (2 to 15 atoms): 11 to 152 s each on 4 vCPUs (AMD EPYC, Intel Xeon).", "PBE0-D3(BJ) relaxations and vibrations, in the DFT code, 2 runs (13 to 15 atoms): 1,066 to 1,315 s each on 8 vCPUs (AMD EPYC).", "single points in four functionals, with PBE0's charges and bond orders, in the DFT code, 2 runs (13 to 15 atoms): 138 to 394 s each on 8 vCPUs (AMD EPYC).", "PBE0-D3(BJ) relaxations and vibrations, in the DFT code (2 atoms): 6 s on 4 vCPUs (AMD EPYC).", "single points in four functionals, with PBE0's charges and bond orders, in the DFT code (2 atoms): 9 s on 4 vCPUs (AMD EPYC).", "CCSD(T) in a triple-zeta basis, and MP2 in a quadruple-zeta one, in the DFT code (15 atoms): 738 s on 32 vCPUs (Intel Xeon).", "CCSD(T) in a triple-zeta basis, and MP2 in a quadruple-zeta one, in the DFT code (13 atoms): 625 s on 16 vCPUs (Intel Xeon).", "CCSD(T) in a triple-zeta basis, and MP2 in a quadruple-zeta one, in the DFT code (2 atoms): 3 s on 4 vCPUs (AMD EPYC).", "PBE0-D3(BJ) single points of the two unrelaxed fragments, in the DFT code (13 atoms): 57 s on 4 vCPUs (AMD EPYC)."]}